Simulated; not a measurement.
{"formula": "TlAgTe", "space_group": "Pnma", "property": "point defect", "of": {"defect": "Ag vacancy"}, "method": {"name": "HSE06 supercell at one k-point, with the atoms held where r²SCAN+rVV10 left them after a search in PBEsol, and corrected for its size", "program": "VASP 6.6.1, with our DFT code for the band gap and the permittivities, and pydefect 0.10.1 for the correction"}, "notes": ["Charges from +1 to −1 were calculated, in a supercell of 48 atoms whose images lie 11.7 Å apart. There, at one mean-value k-point, away from Γ, VASP relaxed six defect structures with PBEsol, and then, with r²SCAN+rVV10, the best at each charge that the defect held. A relaxation stops, often at its first step in the second functional, once it is predicted to gain under 4 meV more in the first or 8 meV in the second, and that gain is counted. One that runs out of steps may have up to 50 meV left. The size correction (after Kumagai and Oba) uses a static permittivity of 30 to 44 by axis.", "A shallow level's depth isn't the hybrid's own, since the model takes its mass and permittivity from the study in r²SCAN.", "The remaining notes are on the crystal's structure and ground state.", "r²SCAN+rVV10 puts Cu's and Ag's filled d levels too high, so such a compound's gap is typically 0.6 to 1.1 eV too narrow, and can close.", "With spin–orbit coupling a gap in r²SCAN+rVV10 is usually too narrow, so it needn't be nearer the real one than the gap without."], "caution": "Some of these results are doubtful; see the notes after them.", "values": {"host_band_gap_eV": 1.08, "stable_charges": [0, -1], "transition_levels": [{"charges": "0/-1", "above_valence_band_eV": 0.0, "below_conduction_band_eV": 1.08, "kind": "shallow acceptor"}]}, "structure": {"cell": {"a": 8.696, "b": 4.885, "c": 7.823}, "sites": [["Tl", "4c", 0.0144, 0.25, 0.1761], ["Ag", "4c", 0.335, 0.25, 0.916], ["Te", "4c", 0.1842, 0.25, 0.6013]], "relaxed_in": "r²SCAN+rVV10", "starting_structure": "a measured one from the Crystallography Open Database"}, "ground_state": {"method": "r²SCAN+rVV10", "program": "our DFT code", "energy_above_hull_meV_per_atom": 0, "magnetic_order": "none"}, "repeats": [{"of": "the study of a defect in HSE06", "report": ["Our DFT code repeated one HSE06 run for each charge that counts, on the structure that was picked from VASP's runs, with its own PAW files. Counting from the valence-band top, it has (0/−1) shallow, under 0.01 eV from the valence-band top by a hydrogen-like model (shallow, under 0.01 eV from the valence-band top by a hydrogen-like model). VASP's values are in brackets. Any hydrogen-like estimate comes from our DFT code's own mass. The gap, the step from the supercell's k-point to the true valence-band top and the permittivity weren't repeated. Our DFT code's orbitals weren't examined, so VASP's runs decide which states count. A shallow level is a hydrogen-like estimate, and the search for a deeper state wasn't repeated.", "VASP finds no donor level, and the states that our DFT code repeated give none.", "The repeat doesn't remove any doubt that the notes give."], "run_times": {"this_calculation": ["Our DFT code, HSE06 single point, 2 runs (1 k-point): 61 s (47 atoms, charged cell) and 90 s (48 atoms) on 16 vCPUs (Intel Xeon).", "pydefect, finite-size charge corrections: 2 s on 4 vCPUs (AMD EPYC).", "Our DFT code, r²SCAN+rVV10 single point with band energies (12 atoms, 72 k-points, bands at 26 k-points): 12 s on 16 vCPUs (Intel Xeon).", "Together these used 44 vCPU-minutes."]}}], "notes_on_the_results": {"notes": ["VASP then ran HSE06 on two of the defect's structures and on the perfect cell, with the atoms held. Those are the states that were stable in r²SCAN or might become so, and the hybrid hasn't tested any other charge. The valence-band top is the perfect cell's highest level, moved by r²SCAN's step from its k-point to the true top, and the gap of 1.1 eV is HSE06's by our DFT code. These values leave out spin–orbit coupling, which narrows the ground state's gap by 0.25 eV.", "As the Fermi level rises through the gap, the defect's charge goes from 0 to −1. (0/−1) is shallow: no deeper state of its hole was found, and a hydrogen-like model with a calculated band mass of 0.55 free-electron masses binds it by under 0.01 eV. No positive state was found to be stable in the gap.", "Counting from the valence-band top, the study from r²SCAN+rVV10's energies, in the same gap, has (0/−1) shallow, under 0.01 eV from the valence-band top by a hydrogen-like model.", "At a charge of −1, its 4 nearest Te (at first 2.79 to 3.04 Å away) move by up to 0.1 Å outwards and 0.1 Å inwards, and its 2 nearest Tl (at first 3.35 Å away) move about 0.25 Å inwards.", "In HSE06 some of the charge is in a band at a charge of 0, so that state is left out.", "These further numbers aren't settled. A state at a charge of 0 isn't counted, since some of the charge is in a band. If it is counted, then by HSE06's own states, at 0 and −1, (0/−1) lies 0.07 eV inside the valence band. The energy of so spread a hole depends on the cell. At its one k-point, the perfect crystal's highest filled level lies 0.20 eV below the valence-band top, and the hole gains up to 0.10 eV by exchange with itself."], "on_the_method": {"known_error": "This sort of defect wasn't checked systematically, but donors' levels deeper than 0.1 eV were 0.3 eV from measured ones on average, and anion vacancies' 0.5 eV."}}, "run_times": {"this_property": ["Our DFT code, r²SCAN single point, 2 runs (12 atoms): 9 s (45 k-points) and 13 s (128 k-points) on 4 vCPUs (Intel Xeon 6975P-C).", "Our DFT code, r²SCAN single point with band energies, 5 runs (12 atoms, 72 k-points): from 12 s (bands at 10 k-points) to 38 s (bands at 87 k-points) on 4 vCPUs, summing to 1.9 min.", "Our DFT code, HSE06 single point with band energies (12 atoms, 54 k-points, bands at 8 k-points): 5.2 min on 16 vCPUs (AMD EPYC).", "Our DFT code, HSE06 single point (12 atoms, 54 k-points): 2.1 min on 16 vCPUs (AMD EPYC).", "Our DFT code, r²SCAN single point with band energies (12 atoms, 72 k-points, bands at 4 k-points): 17 s on 4 vCPUs (AMD EPYC).", "Our DFT code, r²SCAN DFPT Γ-point phonons, permittivity and Born charges with their ground state (12 atoms, 72 k-points, 270-point k-mesh for the density and further k-points of its own for the field's response): 3.3 min on 16 vCPUs (AMD EPYC).", "pydefect, finite-size charge corrections, 6 runs: 2 to 3 s each on 4 vCPUs, summing to 15 s.", "Its runs, timed or not, include those on the perfect crystal, and the semilocal search for the defect's structures."]}}